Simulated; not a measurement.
{"formula": "Ni9InAl2", "space_group": "P4/mmm", "property": "magnetic ground state among collinear orders", "method": {"name": "r²SCAN", "program": "dft", "known_error": "On metals of V to Ni other than oxides and halides in our tests, it told rightly whether a magnet has a net moment or is an antiferromagnet in 82 of 96, made strong magnets' net moments 14% too large on average, and gave moments to 13 of 22 that have no magnetic order. Its competing phases and elements may have used any of our builds. Put on one zero, their energies agreed within 0.13 meV per atom in nine of ten, but about one magnetic run in fifty ended in another state."}, "notes": ["The moments are spins alone, and a site's is that within a sphere whose radius is about 0.4 of its atom's shortest bond.", "A label such as Ni1 counts that element's sites, in the structure's order.", "Moments that are too large can reverse the polarisation's sign, as they do in iron.", "In our tests r²SCAN made most magnetic metals' net moments too large, a few by over half. A weak moment can be several times too large, and even a large one may not be real."], "caution": "Some of these results are doubtful; see the notes after them.", "structure": {"cell": {"a": 3.591, "c": 10.722}, "sites": [["Ni", "1a", 0, 0, 0], ["Ni", "2e", 0, 0.5, 0.5], ["Ni", "2g", 0, 0, 0.3391], ["Ni", "4i", 0, 0.5, 0.1799], ["In", "1c", 0.5, 0.5, 0], ["Al", "2h", 0.5, 0.5, 0.3391]], "relaxed_in": "r²SCAN", "starting_structure": "a calculated one from the Alexandria database"}, "values": {"magnetic_order": "ferromagnetic", "kind_of_order_is_decided_in_this_method": true, "net_moment_μB_per_formula_unit": 2.67, "magnetisation_T": 0.23, "site_moments_μB": {"Ni1": 0.23, "Ni2": 0.37, "Ni3": 0.42, "Ni4": 0.35, "Al": -0.03}, "spin_polarisation_at_fermi_level_percent": -63, "list_of_orders": [{"order": "parallel spins", "energy_meV_per_magnetic_atom": 0}, {"order": "spins opposed in all of the Ni3–Ni3 pairs at 3.45 Å (0.4 μB on only 2/3 of the Ni)", "energy_meV_per_magnetic_atom": 13.5}, {"order": "no moments", "energy_meV_per_magnetic_atom": 25}]}, "ground_state": {"method": "r²SCAN", "program": "dft", "energy_above_hull_meV_per_atom": 30}, "notes_on_the_results": {"notes": ["By their coarse meshes of k-points, the list's energies can be several meV off.", "The polarisation is averaged over about 0.1 eV, and is negative since it favours the minority spin.", "DFT often gives a metal weak moments that the real one lacks, so this one's may not be real.", "This is the lowest state found from 18 collinear starts. The list's distances and energies, per Ni, are from rougher runs with fewer k-points, on the structure relaxed from parallel spins. With the full k-points, and relaxed only where that promised a gain, the best other state lies 13.9 meV per Ni higher."]}}